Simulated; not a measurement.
{"formula": "K2BaNp2S7", "space_group": "I4/mmm", "property": "magnetic ground state among collinear orders", "method": {"name": "r²SCAN+rVV10", "program": "dft", "known_error": "On compounds of Ce, Yb and the actinides in our tests, it told rightly whether a magnet has a net moment or is an antiferromagnet in 29 of 41, and gave moments to 30 of 43 that have no magnetic order."}, "notes": ["The moments are spins alone, and a site's is that within a sphere whose radius is about 0.4 of its atom's shortest bond.", "A label such as S2 counts that element's sites, in the structure's order.", "A partly filled 5f shell has several states in r²SCAN, and a calculation can end in one that is up to 0.1 eV per atom above the lowest, with another gap and another ranking of the magnetic orders.", "The moments on neptunium are the spins alone, without the orbital moment, which opposes the spin and is usually as large or larger. The real moments on neptunium, and their order, may be quite different, or they may vanish.", "r²SCAN puts the filled 5f levels of neptunium too high and the empty ones too low, so the real gap may be much wider than r²SCAN's."], "caution": "Some of these results are doubtful; see the notes after them.", "values": {"magnetic_order": "antiferromagnetic", "kind_of_order_is_decided_in_this_method": false, "net_moment_μB_per_formula_unit": 0.0, "site_moments_μB": {"Np": [2.25, -2.25], "S2": [0.16, -0.16], "S3": [0.06, -0.06]}, "list_of_orders": [{"order": "spins opposed in 3/5 of the Np–Np pairs at 5.18 Å and half at 8.58 Å", "energy_meV_per_magnetic_atom": -129}, {"order": "spins opposed in 2/5 of the Np–Np pairs at 5.18 Å and half at 8.58 Å", "energy_meV_per_magnetic_atom": -106}, {"order": "parallel spins", "energy_meV_per_magnetic_atom": 0}, {"order": "spins opposed in none of the Np–Np pairs at 5.18 Å and all at 8.58 Å", "energy_meV_per_magnetic_atom": 1.6}, {"order": "the ground state's order (spins opposed in 1/5 of the Np–Np pairs at 5.18 Å and all at 8.58 Å)", "energy_meV_per_magnetic_atom": 63}, {"order": "spins opposed in all of the Np–Np pairs at 5.18 Å and half at 8.58 Å", "energy_meV_per_magnetic_atom": 80}]}, "structure": {"cell": {"a": 5.199, "c": 25.598}, "sites": [["K", "4e", 0, 0, 0.1811], ["Ba", "2a", 0, 0, 0], ["Np", "4e", 0, 0, 0.3994], ["S", "2b", 0, 0, 0.5], ["S", "4e", 0, 0, 0.3046], ["S", "8g", 0, 0.5, 0.0911]], "relaxed_in": "r²SCAN+rVV10", "starting_structure": "a calculated one from the Alexandria database"}, "ground_state": {"method": "r²SCAN+rVV10", "program": "dft", "energy_above_hull_meV_per_atom": 133}, "notes_on_the_results": {"notes": ["By their coarse meshes of k-points, the list's energies can be several meV off.", "The magnetic order is undecided, since the states that were compared may fill their orbitals differently. The values are for the one that ends lowest. Spins are opposed in all of the Np–Np pairs at 5.15 Å and in none at 5.20 Å. The spins form alternating (001) layers, 5.2 to 7.6 Å apart. The pairs that S bridges at over 140° are Np–S–Np at 5.15 Å (180°), all opposed; and Np–S–Np at 5.20 Å (169°), all parallel.", "This is the lowest state found from 11 collinear starts. The list's distances and energies, per Np, are from rougher runs with fewer k-points, on the structure to which parallel spins first relaxed. With the two compared states relaxed and with the full k-points, this state lies 104 meV per Np below parallel spins. The order that is lowest in the list ends 9.6 meV per Np above this one. The list leaves out further states, from +63 up. In the list, the states at 0, +1.6 and +63 are metals.", "The starting structure's symmetry leaves electrons in a partly filled degenerate level, which this order's lower symmetry splits. Parallel spins weren't found with it split alike, so the difference between the two isn't a coupling of spins alone.", "Spin–orbit coupling, which the search of orders leaves out, splits an f shell's levels by itself, so the real crystal may gain nothing by distorting.", "A distortion to a lower symmetry strains the crystal by up to 0.6% and shifts atoms by up to 0.03 Å, which is averaged out in the structure that is given.", "Its bands and formation energy have no values with spin–orbit coupling, since the further runs for that didn't find the crystal's gap again, even without the coupling.", "The sizes of their spin moments in μB with the coupling, and in brackets without it, are: Np 2.09 (2.26), S 0.00 to 0.15 (0.00 to 0.17)."]}}